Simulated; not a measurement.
{"formula": "Mg4Ag2Zn3", "space_group": "P-3m1", "property": "plasma frequency and Fermi velocity", "method": {"name": "r²SCAN", "program": "The DFT code and BoltzTraP2 26.3.1", "known_error": "In our tests on 28 metals, its plasma frequencies missed the measured ones by 13% in the median and were mostly too high, most of all in the magnets Fe and FeSn, at 1.7 and 2.6 times the measured."}, "notes": ["BoltzTraP2 interpolated the bands from 951 irreducible k-points. The sums over the Fermi surface are at 300 K, without spin–orbit coupling. The plasma frequency is Drude's, unscreened. All electrons are taken to have one mean free path λ, which isn't calculated. Correlations that make electrons heavier are left out."], "values": {"plasma_frequency_eV": 7.1, "rms_fermi_velocity_1e5_m_per_s": 11.9, "resistivity_times_mean_free_path_1e-16_ohm_m2": 12.1, "lowest_plasma_frequency_eV": 6.24, "highest_plasma_frequency_eV": 7.49, "resistivity_times_mean_free_path_along_best_axis_1e-16_ohm_m2": 10.9, "resistivity_times_mean_free_path_along_worst_axis_1e-16_ohm_m2": 15.1}, "structure": {"cell": {"a": 4.575, "c": 8.616}, "sites": [["Mg", "2c", 0, 0, 0.3276], ["Mg", "2d", "1/3", "2/3", 0.1126], ["Ag", "2d", "1/3", "2/3", 0.7849], ["Zn", "1a", 0, 0, 0], ["Zn", "2d", "1/3", "2/3", 0.4726]], "relaxed_in": "r²SCAN", "starting_structure": "a calculated one from the Alexandria database"}, "ground_state": {"method": "r²SCAN", "program": "dft", "energy_above_hull_meV_per_atom": 74, "magnetic_order": "none"}, "notes_on_the_results": {"notes": ["The plasma frequency is 7.49 eV in the ab plane and 6.24 along c, with a root mean square of 7.10. On their own k-mesh, these sums have 0.23 states per eV and atom at the Fermi level.", "The resistivity times λ is 10.9 × 10⁻¹⁶ Ω m² in the ab plane and 15.1 along c, with a harmonic mean of 12.1.", "The remaining notes are on the crystal's structure and ground state.", "The crystal's relaxation began in space group C2/m with 9 atoms in the primitive cell, and ended within 0.03 Å of the higher symmetry of space group P-3m1."]}, "run_times": {"this_property": ["r²SCAN single point with band energies, 5 runs (9 atoms, 324 k-points): from 8 s (bands at 141 k-points) to 28 s (bands at 951 k-points) on 16 vCPUs, summing to 79 s.", "BoltzTraP2, band interpolation and Boltzmann transport, 3 runs (9 atoms, 7 bands): from 10 s (141 irreducible k-points) to 21 s (951 irreducible k-points) on 4 vCPUs (AMD EPYC), summing to 44 s.", "Together these used 24 vCPU-minutes."]}}